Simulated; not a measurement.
{"formula": "SrSn3S4", "space_group": "Pm", "property": "point defect", "of": {"defect": "interstitial H"}, "method": {"name": "DD-RSH-CAM supercell at one k-point, with the atoms held where r²SCAN+rVV10 left them after a search in PBEsol, and corrected for its size", "program": "VASP 6.6.1, with our DFT code for the band gap and the permittivities, our DFT code for the step to the valence-band top, and pydefect 0.10.1 for the correction", "known_error": "Hydrogen's levels were 0.13 eV from measured ones on average in eight semiconductors. Any check of this hybrid's levels against measurement, here or in the notes, used r²SCAN's step from the supercell's highest filled level to the valence-band top. None was repeated with the hybrid's own step, which is used here. That step is calculated in our DFT code, and is taken to be the same in VASP."}, "notes": ["Charges from +1 to −1 were calculated, in a supercell of 48 atoms whose images lie 9.6 Å apart. There, at one mean-value k-point, away from Γ, VASP relaxed twelve defect structures with PBEsol, and then, with r²SCAN+rVV10, the best at each charge that the defect held. A relaxation stops, often at its first step in the second functional, once it is predicted to gain under 4 meV more in the first or 8 meV in the second, and that gain is counted. One that runs out of steps may have up to 50 meV left. The size correction (after Kumagai and Oba) uses a static permittivity of 20 to 37 by axis.", "Only its likeliest places were calculated, so a lower one may have been missed. Only the nearest neighbours are listed, so longer bonds may be left out."], "caution": "The crystal's structure or ground state is in some doubt; see the notes after the results.", "values": {"host_band_gap_eV": 1.03, "stable_charges": [1, -1], "transition_levels": [{"charges": "+1/-1", "above_valence_band_eV": 0.55, "below_conduction_band_eV": 0.48}]}, "structure": {"cell": {"a": 4.332, "b": 4.044, "c": 11.374, "beta": 92.04}, "sites": [["Sr", "1a", 0, 0, 0], ["Sn", "1a", 0.2075, 0, 0.5103], ["Sn", "1b", 0.5227, 0.5, 0.7302], ["Sn", "1b", 0.7185, 0.5, 0.2417], ["S", "1a", 0.3308, 0, 0.2518], ["S", "1a", 0.9171, 0, 0.7372], ["S", "1b", 0.4901, 0.5, 0.956], ["S", "1b", 0.8238, 0.5, 0.4628]], "relaxed_in": "r²SCAN+rVV10", "starting_structure": "a calculated one from the Open Quantum Materials Database"}, "ground_state": {"method": "r²SCAN+rVV10", "program": "our DFT code", "energy_above_hull_meV_per_atom": 32, "magnetic_order": "none"}, "notes_on_the_results": {"notes": ["VASP then ran DD-RSH-CAM on two of the defect's structures and on the perfect cell, with the atoms held. Those are the states that were stable in r²SCAN or might become so, and the hybrid hasn't tested any other charge. The valence-band top is the perfect cell's highest level, moved by DD-RSH-CAM's own step from its k-point to the true top, and the gap of 1.0 eV is DD-RSH-CAM's by our DFT code. These values leave out spin–orbit coupling, which narrows the ground state's gap by 0.05 eV. The step from the perfect cell's highest filled level to the valence-band top is 0.51 eV, by two DD-RSH-CAM runs in our DFT code on r²SCAN+rVV10's structures: the perfect supercell at its one k-point, and the crystal's own cell on a k-mesh. Having only one k-point shifts that level, usually downwards through the exact exchange, and counting the step from it cancels that error. DD-RSH-CAM's share of exact exchange falls from 100% at short range to 9% at long range, which is the inverse of the crystal's electronic permittivity, and is half way between at 0.4 Å.", "As the Fermi level rises through the gap, the defect's charge goes from +1 to −1. (+1/−1) lies 0.55 eV above the valence-band top and 0.48 eV below the conduction-band bottom. It takes more than one electron at once (negative U), and there the charge 0 lies 0.48 eV higher by a hydrogen-like estimate.", "Counting from the valence-band top, the study from r²SCAN+rVV10's energies, in HSE06's gap of 1.1 eV, has (+1/−1) at 0.53 eV. That puts (+1/−1) 0.55 eV below HSE06's conduction-band bottom.", "At a charge of +1, it has 1 S at 1.36 Å, and one Sn atom has moved 0.8 Å away from it. At a charge of −1, it has 2 Sn at 1.94 to 2.53 Å and 2 Sr at 2.54 Å.", "The remaining notes are on the crystal's structure and ground state.", "At its size, the gap in r²SCAN+rVV10 is typically 20 to 40% too narrow, by our tests, and can be under half the real one."]}, "run_times": {"this_property": ["Our DFT code, r²SCAN DFPT permittivity and Born charges with their ground state (8 atoms, 120 k-points, 360-point k-mesh for the density and further k-points of its own for the field's response): 6 s on one H100 GPU.", "Our DFT code, RPA@r²SCAN dielectric matrix at one q-point with its ground state (8 atoms, 4 k-points, 831 empty bands, 150 eV screening cutoff): 23 s on 16 vCPUs (AMD EPYC).", "Our DFT code, DD-RSH-CAM single point (8 atoms, 105 k-points): 2.9 min on 16 vCPUs (AMD EPYC).", "Our DFT code, DD-RSH-CAM's screened stand-in single point with band energies (8 atoms, 105 k-points, bands at 7 k-points): 4.7 min on 16 vCPUs (AMD EPYC).", "Our DFT code, r²SCAN single point (8 atoms, 50 k-points): 10 s on 4 vCPUs (Intel Xeon Platinum 8259CL).", "Our DFT code, r²SCAN single point (8 atoms, 196 k-points): 3 s on one H100 GPU.", "Our DFT code, r²SCAN single point with band energies, 4 runs (8 atoms, 50 k-points): from 8 s (bands at 19 k-points) to 20 s (bands at 27 k-points) on 4 vCPUs, summing to 49 s.", "Our DFT code, r²SCAN single point with band energies (8 atoms, 50 k-points, bands at 41 k-points): 3 s on one H100 GPU.", "Our DFT code, HSE06 single point with band energies (8 atoms, 105 k-points, bands at 7 k-points): 3.3 min on 16 vCPUs (AMD EPYC).", "Our DFT code, r²SCAN single point with band energies (8 atoms, 96 k-points, bands at 4 k-points): 11 s on 4 vCPUs (AMD EPYC).", "Our DFT code, r²SCAN DFPT Γ-point phonons, permittivity and Born charges with their ground state (8 atoms, 120 k-points, 360-point k-mesh for the density and further k-points of its own for the field's response): 2.1 min on 16 vCPUs (AMD EPYC).", "pydefect, finite-size charge corrections, 14 runs: 2 to 3 s each on 4 vCPUs, summing to 30 s.", "Our DFT code, DD-RSH-CAM single point of the perfect supercell for the step to the valence-band top (48 atoms, 1 k-point): 16 s on 16 vCPUs (Intel Xeon).", "Our DFT code, DD-RSH-CAM single point with band edges for the step to the valence-band top (8 atoms, 108 k-points): 19 s on 16 vCPUs (Intel Xeon).", "Its runs, timed or not, include those on the perfect crystal, and the semilocal search for the defect's structures."]}}